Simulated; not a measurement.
{"formula": "MgInBi2", "space_group": "P4/mmm", "property": "plasma frequency and Fermi velocity", "method": {"name": "r²SCAN+rVV10", "program": "The DFT code and BoltzTraP2 26.3.1", "known_error": "In our tests on 28 metals, its plasma frequencies missed the measured ones by 13% in the median and were mostly too high, most of all in the magnets Fe and FeSn, at 1.7 and 2.6 times the measured."}, "notes": ["BoltzTraP2 interpolated the bands from 168 irreducible k-points. The sums over the Fermi surface are at 300 K, without spin–orbit coupling. The plasma frequency is Drude's, unscreened. All electrons are taken to have one mean free path λ, which isn't calculated. Correlations that make electrons heavier are left out."], "structure": {"cell": {"a": 3.489, "c": 9.149}, "sites": [["Mg", "1a", 0, 0, 0], ["In", "1b", 0, 0, 0.5], ["Bi", "2h", 0.5, 0.5, 0.2251]], "relaxed_in": "r²SCAN+rVV10", "starting_structure": "a calculated one from the Alexandria database"}, "values": {"plasma_frequency_eV": 7.32, "rms_fermi_velocity_1e5_m_per_s": 11.2, "resistivity_times_mean_free_path_1e-16_ohm_m2": 10.9, "lowest_plasma_frequency_eV": 5.91, "highest_plasma_frequency_eV": 7.94, "resistivity_times_mean_free_path_along_best_axis_1e-16_ohm_m2": 9.8, "resistivity_times_mean_free_path_along_worst_axis_1e-16_ohm_m2": 14.0}, "ground_state": {"method": "r²SCAN+rVV10", "program": "dft", "energy_above_hull_meV_per_atom": 123, "magnetic_order": "none"}, "notes_on_the_results": {"notes": ["The plasma frequency is 7.94 eV in the ab plane and 5.91 along c, with a root mean square of 7.32. On their own k-mesh, these sums have 0.46 states per eV and atom at the Fermi level.", "The resistivity times λ is 9.80 × 10⁻¹⁶ Ω m² in the ab plane and 14.0 along c, with a harmonic mean of 10.9."]}, "run_times": {"this_property": ["r²SCAN+rVV10 single point with band energies, 3 runs (4 atoms, 384 k-points): from 10 s (bands at 84 k-points) to 16 s (bands at 320 k-points) on 4 vCPUs (AMD EPYC), summing to 38 s.", "BoltzTraP2, band interpolation and Boltzmann transport, 2 runs (4 atoms): 9 s (6 bands, 84 irreducible k-points) and 11 s (7 bands, 168 irreducible k-points) on 4 vCPUs (AMD EPYC).", "Together these used 3.9 vCPU-minutes."]}}